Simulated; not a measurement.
{"property": "core-level binding energies and their shifts (XPS)", "surface": "bare NiAl(110)", "species": "InMe3 (trimethylindium), after a reaction on the surface. It is split into C2H6In (bonded to the surface's Al and Ni) and CH3 (bonded to the surface's Al and Ni). Within the adsorbate 1 In–C bond opened.", "structure_from": "r²SCAN+rVV10 in our DFT code relaxed it, after a search with a learned potential. That search was for the whole adsorbate and met this product on the way, so other products may lie lower, and the barrier to it wasn't calculated. In that functional it lies at -1.89 eV from the clean slab and the free adsorbate.", "series": ["Core levels of the products of the adsorption of the compounds MMe3 on bare NiAl(110), changing the central atom M", "Core levels of the products of the adsorption of InMe3 on bare silicides and aluminides, changing the compound"], "slab": "The slab was cut from the bulk crystal, with 4 atomic layers. The lowest 2 are held at the bulk's places. Here its cell has 32 Ni, 32 Al, In, 3 C and 9 H in all, on 0.92 nm², which makes 1.08 of the added species per nm².", "definition": "A binding energy is the energy that takes one electron out of that atom's core shell, with the other electrons relaxed and the nuclei held, as in the main line of an X-ray photoelectron spectrum (XPS). It counts from the Fermi level. For a shift from a gas, the clean face's work function is added. A shift is this line less the other, so that a positive one is a higher binding energy. Its initial-state part is the change in the depth of the shell's Kohn–Sham level without a hole, and its final-state part is the rest, which is negative where the hole is better screened. Satellites, multiplets and vibrations are left out.", "method": "Plane-wave PAW DFT in VASP 6.6.1, in r²SCAN, RPBE and PBEsol, all on that one structure, with a cutoff of 450 eV, real-space projectors, Gaussian smearing of 0.15 eV, a Γ-centred 3×3 mesh, and the Coulomb kernel cut off across the vacuum. The PAW files are Ni, Al_GW, In_d, C and H. Each energy is the difference of two self-consistent total energies, with and without the hole (ΔSCF). The hole is spherical and has no spin, and the rest of the core is frozen. The runs have no spin. The electron goes to the Fermi level. Our own classical correction, for a charge and its mirror image with the calculated dipole, takes out the repulsion of the hole's periodic images. Charges are Bader's, from critic2, and count the hole's own. They're only a rough guide to a shift, since a hole makes its atom's basin swell, and the border between two atoms of one element moves easily. So a species' gain of Bader electrons overstates what the hole draws from the slab, most of all where its atom is bonded to the surface. A bond here is a distance within about 0.4 Å of the sum of two covalent radii.", "scale": "The calculation gives only differences, so each functional is made to match one measured line of each element, which no shift depends on: In 3d5/2 at 443.9 eV from the Fermi level in indium (as given by the X-Ray Data Booklet); C 1s at 290.84 eV in CH4 gas (as given by Wang and Chong, 2025); Ni 2p3/2 at 852.8 eV from the Fermi level in NiAl (as given by Hsu et al., 1988); Al 2p3/2 at 72.7 eV from the Fermi level in aluminium (as given by Preobrajenski et al., 2021).", "known_errors": "Our lab check was on faces of metals, clean and with atoms or small molecules. r²SCAN missed 19 measured shifts of the substrate's own top atoms by 0.07 eV on average, or 20% of their mean size (RPBE by 0.06 eV and PBEsol by 0.06 eV), and by 0.1 at most, and had the right sign in 15 of the 15 of 0.2 eV or more. It missed 34 binding energies by 0.20 eV on average, or 0.05% (RPBE by 0.26 eV and PBEsol by 0.27 eV), and by 0.7 at most. In a change of those from one species or surface to another it missed by 0.29 eV, or 23% of the changes' mean size. That met our own marks. It had no case like this one, with such a species on this sort of substrate, so these values' errors may be larger. The scale of In and Al is set in a metallic crystal, and carries over to other materials less well. On such scales r²SCAN's binding energies of gases were off from measurements by -0.1 to +0.1 eV for Sn, -1.2 to -0.3 eV for Ti, -1.1 to -0.3 eV for Cr, +0.3 to +0.4 eV for Fe and +0.2 to +0.9 eV for Co (at most 0.3%), and no other element was tested. A distance between such a line and another element's has that error too, and shifts between like compounds should be surer. On the molecules by which we chose the PAW files, r²SCAN's shifts differed on average from those of all-electron PySCF, whose whole core relaxes, by 0.04 eV for In (2%; 3 molecules; 0.08 eV in the final-state part alone), 0.05 eV for C (1%; 10 molecules; 0.03 eV in the final-state part alone), 0.08 eV for Ni (8%; 3 molecules; 0.23 eV in the final-state part alone) and 0.15 eV for Al (6%; 6 molecules; 0.09 eV in the final-state part alone). In tests on Al, Cu or Ru, a line moved by 0.02 eV on average and 0.07 at most with the holes twice as far apart, at the same coverage (6 holes, in PBEsol); by 0.01 eV on average and 0.02 at most with a finer k-mesh (6 holes, in PBEsol); by 0.04 eV on average and 0.14 at most with a cutoff of 600 eV and exact projectors (6 holes, in r²SCAN). At the top of a tall species the holes' distance moved one by 0.11 eV. No thicker slab of a metal was tested. No shift of a surface species from a free molecule was checked against measurements, and such a one also has the error of the face's vacuum level. The lines are for this coverage, and include the field of the species in the other cells. In three PBEsol tests outside metals, a quarter of the coverage moved a line by 0.14 to 0.37 eV, or 14 to 27% of the species' change to the vacuum level. A line also depends on its structure: bonds 0.02 Å shorter moved one molecule's Hf 4f by 0.22 eV.", "substrate": {"about": "Its own lines are of a hole in a supercell of 128 atoms of the bulk crystal, at the slab's calculated lattice. The scales' crystals have lattices of their own, so even a pure metal's line can differ a little from the one that sets its scale.", "binding_energy_eV": {"Ni 2p3/2": {"r²SCAN": 852.87, "RPBE": 852.87, "PBEsol": 852.87}, "Al 2p3/2": {"r²SCAN": 72.42, "RPBE": 72.48, "PBEsol": 72.46}}, "clean_face's_work_function_eV": {"r²SCAN": 4.83, "RPBE": 4.62, "PBEsol": 4.81}, "work_function_with_the_species_in_r²SCAN_eV": 4.38}, "lines": [{"line": "In 3d5/2", "atom": "In1", "which_is": "In in C2H6In, bonded to 2 C, and to 2 Ni and 2 Al of the surface", "atoms_like_it_with_itself": 1, "bond_lengths_ang": {"C": [2.19, 2.19], "surface Ni": [2.71, 2.71], "surface Al": [3.01, 3.03]}, "height_over_the_clean_face's_outermost_heavy_atom_ang": 2.1, "binding_energy_eV": {"r²SCAN": 443.64, "RPBE": 443.68, "PBEsol": 443.69}, "shifts": [{"from": "free InMe3's In bonded to 3 C", "eV": {"r²SCAN": -2.03, "RPBE": -2.1, "PBEsol": -2.0}, "initial-state_part_in_r²SCAN_eV": 0.86, "final-state_part_in_r²SCAN_eV": -2.89}], "in_r²SCAN": {"bader_charge_without_and_with_the_hole_e": [0.82, 0.84], "species'_gain_of_bader_electrons_with_the_hole": 0.93, "correction_for_the_hole's_images_already_included_eV": -0.01}}, {"line": "C 1s", "atom": "C2", "which_is": "C in CH3, bonded to 3 H, and to Al and 2 Ni of the surface", "atoms_like_it_with_itself": 1, "bond_lengths_ang": {"H": [1.1, 1.1, 1.11], "surface Al": [2.16], "surface Ni": [2.24, 2.24]}, "height_over_the_clean_face's_outermost_heavy_atom_ang": 1.6, "binding_energy_eV": {"r²SCAN": 284.03, "RPBE": 284.09, "PBEsol": 284.16}, "shifts": [{"from": "free InMe3's C bonded to 3 H and In", "eV": {"r²SCAN": -0.49, "RPBE": -0.62, "PBEsol": -0.5}, "initial-state_part_in_r²SCAN_eV": 2.21, "final-state_part_in_r²SCAN_eV": -2.7}], "in_r²SCAN": {"bader_charge_without_and_with_the_hole_e": [-0.65, -1.34], "species'_gain_of_bader_electrons_with_the_hole": 0.57, "correction_for_the_hole's_images_already_included_eV": -0.01}}, {"line": "C 1s", "atom": "C3", "which_is": "C in C2H6In, bonded to 3 H and In", "atoms_like_it_with_itself": 2, "bond_lengths_ang": {"H": [1.09, 1.09, 1.09], "In": [2.19]}, "height_over_the_clean_face's_outermost_heavy_atom_ang": 3.4, "binding_energy_eV": {"r²SCAN": 283.13, "RPBE": 283.23, "PBEsol": 283.28}, "shifts": [{"from": "free InMe3's C bonded to 3 H and In", "eV": {"r²SCAN": -1.4, "RPBE": -1.49, "PBEsol": -1.38}, "initial-state_part_in_r²SCAN_eV": 0.75, "final-state_part_in_r²SCAN_eV": -2.15}], "in_r²SCAN": {"bader_charge_without_and_with_the_hole_e": [-0.38, -1.21], "species'_gain_of_bader_electrons_with_the_hole": 0.62, "correction_for_the_hole's_images_already_included_eV": -0.12}}, {"line": "Ni 2p3/2", "atom": "Ni4", "which_is": "surface Ni bonded to 6 Al and 4 Ni, and to In of the species", "atoms_like_it_with_itself": 2, "bond_lengths_ang": {"Al": [2.39, 2.42, 2.43, 2.46, 2.48, 2.51], "Ni": [2.78, 2.8, 2.81, 2.91], "species In": [2.71]}, "height_over_the_clean_face's_outermost_heavy_atom_ang": -0.2, "binding_energy_eV": {"r²SCAN": 852.79, "RPBE": 852.78, "PBEsol": 852.77}, "shifts": [{"from": "the substrate's own line", "eV": {"r²SCAN": -0.08, "RPBE": -0.1, "PBEsol": -0.11}, "initial-state_part_in_r²SCAN_eV": -0.12, "final-state_part_in_r²SCAN_eV": 0.04}], "in_r²SCAN": {"bader_charge_without_and_with_the_hole_e": [-1.8, -0.97], "correction_for_the_hole's_images_already_included_eV": 0.0}}, {"line": "Al 2p3/2", "atom": "Al5", "which_is": "surface Al bonded to 6 Ni and 4 Al, and to In of the species", "atoms_like_it_with_itself": 2, "bond_lengths_ang": {"Ni": [2.45, 2.46, 2.49, 2.5, 2.51, 2.52], "Al": [2.82, 2.82, 2.88, 2.91], "species In": [3.03]}, "height_over_the_clean_face's_outermost_heavy_atom_ang": -0.1, "binding_energy_eV": {"r²SCAN": 72.4, "RPBE": 72.46, "PBEsol": 72.48}, "shifts": [{"from": "the substrate's own line", "eV": {"r²SCAN": -0.03, "RPBE": -0.01, "PBEsol": 0.03}, "initial-state_part_in_r²SCAN_eV": 0.22, "final-state_part_in_r²SCAN_eV": -0.25}], "in_r²SCAN": {"bader_charge_without_and_with_the_hole_e": [1.54, -0.11], "correction_for_the_hole's_images_already_included_eV": 0.0}}, {"line": "Ni 2p3/2", "atom": "Ni6", "which_is": "surface Ni bonded to 6 Al and 4 Ni, and to C of the species", "atoms_like_it_with_itself": 2, "bond_lengths_ang": {"Al": [2.42, 2.46, 2.48, 2.51, 2.51, 2.54], "Ni": [2.7, 2.83, 2.84, 2.95], "species C": [2.24]}, "height_over_the_clean_face's_outermost_heavy_atom_ang": -0.1, "binding_energy_eV": {"r²SCAN": 852.6, "RPBE": 852.6, "PBEsol": 852.61}, "shifts": [{"from": "the substrate's own line", "eV": {"r²SCAN": -0.27, "RPBE": -0.27, "PBEsol": -0.26}, "initial-state_part_in_r²SCAN_eV": -0.2, "final-state_part_in_r²SCAN_eV": -0.07}], "in_r²SCAN": {"bader_charge_without_and_with_the_hole_e": [-1.3, -0.54], "correction_for_the_hole's_images_already_included_eV": 0.0}}, {"line": "Al 2p3/2", "atom": "Al7", "which_is": "surface Al bonded to 6 Ni and 4 Al, and to C of the species", "atoms_like_it_with_itself": 1, "bond_lengths_ang": {"Ni": [2.44, 2.45, 2.5, 2.51, 2.51, 2.52], "Al": [2.85, 2.88, 2.89, 2.97], "species C": [2.16]}, "height_over_the_clean_face's_outermost_heavy_atom_ang": 0.0, "binding_energy_eV": {"r²SCAN": 72.67, "RPBE": 72.71, "PBEsol": 72.7}, "shifts": [{"from": "the substrate's own line", "eV": {"r²SCAN": 0.25, "RPBE": 0.24, "PBEsol": 0.25}, "initial-state_part_in_r²SCAN_eV": 0.32, "final-state_part_in_r²SCAN_eV": -0.07}], "in_r²SCAN": {"bader_charge_without_and_with_the_hole_e": [1.79, 0.3], "correction_for_the_hole's_images_already_included_eV": 0.0}}], "agreement_of_the_functionals": {"shifts_whose_sign_they_agree_on": 5, "shifts_whose_sign_they_disagree_on": 0, "other_shifts_within_0.1_eV_of_zero_in_one_or_more": 2, "their_mean_span": "0.06 eV, or 10% of the shifts' mean size"}, "clean_face's_top_atoms'_binding_energies_in_r²SCAN_eV": ["Al bonded to 6 Ni and 4 Al, 0.0 Å deep: 72.25", "Ni bonded to 6 Al and 4 Ni, 0.2 Å deep: 852.50", "Al bonded to 8 Ni and 6 Al, 2.1 Å deep: 72.27", "Ni bonded to 8 Al and 6 Ni, 2.1 Å deep: 852.83"], "structure": {"about": "In Å, with z along the outward normal. The atoms with lines are numbered, and the rest of the species and the slab's nearest atoms follow.", "cell_ang": [[11.43, 0.0, 0.0], [-5.715, 8.082, 0.0], [0.0, 0.0, 21.0]], "atoms": ["In1 0.00 0.00 0.00", "C2 2.86 -3.41 -0.58", "C3 -0.25 1.80 1.24", "Ni4 -1.40 -0.01 -2.32", "Al5 -0.03 -2.06 -2.22", "Ni6 4.21 -4.04 -2.26", "Al7 2.85 -1.94 -2.17", "H 1.98 -3.98 -0.21", "H 2.87 -2.48 0.00", "H 3.75 -3.97 -0.25", "H 0.25 1.63 2.19", "H -1.32 1.94 1.41", "H 0.16 2.70 0.77", "C 0.14 -1.78 1.28", "H -0.65 -1.69 2.02", "H 0.03 -2.72 0.74", "H 1.11 -1.77 1.79", "Ni 1.51 -4.05 -2.25", "Al -0.01 0.00 -4.28", "Al -2.86 -0.01 -4.25", "Al 2.86 -4.04 -4.26", "Al -2.86 1.92 -2.22", "Ni 4.30 0.01 -2.34", "Ni -1.45 -4.05 -2.34", "Ni 1.38 0.01 -2.33", "Al 5.69 -4.03 -4.22", "Al 0.00 2.07 -2.19", "Al -2.85 -2.01 -2.15", "Ni -1.43 -2.02 -4.28", "Ni 1.44 -2.01 -4.24", "Ni 4.27 -2.02 -4.25", "Al 5.74 -2.01 -2.19", "Ni -1.43 2.03 -4.25", "Al 0.02 -4.05 -4.22", "Al 2.86 0.02 -4.24", "Ni -4.30 -0.01 -2.33", "Ni 7.16 -4.03 -2.34", "Al 5.71 2.03 -2.15"]}, "run_times": ["the ground state of a slab in VASP, in PBEsol and then RPBE and then r²SCAN (77 atoms): 1,137 s on 16 vCPUs (AMD EPYC).", "a core hole of a slab in VASP, in PBEsol and then RPBE and then r²SCAN, 7 runs (77 atoms): 743 to 1,350 s each on 16 vCPUs (AMD EPYC, Intel Xeon)."]}